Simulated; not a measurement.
{"step": "Al(C2H5)2* + CuCl* → Al(C2H5)2Cl* + Cu*", "face": "θ-CuAl₂(001)", "about": "Part of a network of reactions for the thermal atomic layer deposition of CuAl2 on itself. The slab was cut from the crystal at rev-vdW-DF2's lattice (a = 6.044, c = 4.870 Å), and is 7.1 Å thick, with its lowest 55% of atoms held and Al outermost. In rev-vdW-DF2 it had the lowest surface energy of 29 endings of 9 low-index faces that aren't polar, each in its smallest cell, at chemical potentials midway between those of the film's equilibria with its two neighbouring solids. In rev-vdW-DF2's tests of this slab with Cl, CO and an adatom, a finer k-mesh than the energies' moved an energy of adsorption by up to 0.07 eV (5.8%), a wider cell (where the site was the same) by 0.02 eV (1.8%), and more held layers by 0.10 eV (8.0%), where the percentages are of those energies' mean size. The film is taken to be this form of the crystal, though it may grow in another, or be amorphous.", "method": "Plane-wave PAW DFT in our DFT code. rev-vdW-DF2 made the structures and vibrations, from starts that learned potentials proposed, and r²SCAN+rVV10, optB88-vdW and RPBE are single points on those structures. optB88-vdW is close kin to rev-vdW-DF2, so their agreement shows little, and RPBE has no dispersion, so it binds large fragments too weakly. A star marks what is adsorbed. Each fragment is alone in its cell on a clean face, where a film that grows is crowded and rough. Energies are electronic, with no zero-point energy unless they say so. The slab is Al64Cu24, with its lowest 48 atoms held, in a cell of 1.46 nm² by 25 Å, with a dipole correction. Its k-mesh is 3×3 for structures and 3×3 for energies, which are extrapolated from a Gaussian smearing of 0.2 eV. Each energy had a search for lower electronic states. rev-vdW-DF2's also tested for a magnet, and the other methods have spin only where it found one. Wavenumbers are with the slab held still, so by the reduced mass the stretch of a bond to one of its atoms is too low, by up to about half where that atom is much the lighter. Reactants and products are each at their lowest found, and apart, from runs that aren't among those timed here. For a metal complex that any cycle doses, a whole silane, H2, O2, O3 and N2O, that is only among the forms in which it lands from the gas. Atoms count as bonded within 1.22 times the sum of their covalent radii plus 0.1 Å, and hollows of different stacking aren't told apart.", "search": "The learned potential PET-MAD began 18 scans and 40 guesses with the bonds half made, and refined the lowest, which it also tried at 24 other places. Another learned potential climbed from 32 copies of the lowest tops. DFT tried 4 of the lowest paths, and a lower one may exist. Moves between sites and conformers are taken to be faster than the step. One calculator jumped between all these structures, which is the likely cause of any warning on its trajectory's energy.", "known_errors": ["Against 15 barriers of small molecules on Ru, Rh, Ir and NiAl, derived from measurements (three are those of functionals that match molecular beams, one of them RPBE), the mean absolute error was 0.41 eV (46% of the mean size) in rev-vdW-DF2, 0.50 (55%) in r²SCAN+rVV10, 0.35 (39%) in optB88-vdW and 0.16 (18%) in RPBE. On average rev-vdW-DF2 put the 7 from the gas 0.56 eV (77%) too low, the 5 splittings on the surface 0.29 eV (31%) too low and the 3 recombinations 0.28 eV (22%) too high. In rev-vdW-DF2, 29 differences between them of over 0.2 eV (0.87 on average) were 58% off, and 86% had the right sign. So rev-vdW-DF2 missed our pass mark (0.2 eV and 25%, with differences under 50% off and 85% right in sign). RPBE met it. Trends between faces are barely tested. No measured case had a halogen, a precursor or a large ligand, or was on Mo or a silicide.", "In all 26 whole reactions that were checked against tabulated enthalpies (of metal halides, carbonyls and RuO₄), all four methods put the way from the gaseous precursor to the film too far uphill, by a mean 1.6 to 1.9 eV a molecule (47% to 57% of the mean size). Their spread doesn't show this error, and how it's shared among the steps is unknown.", "A random 162 steps were searched again on PET-MAD alone, about three times as hard and from another seed. In rev-vdW-DF2 its top was over 0.1 eV lower (about 14% of a typical barrier) in 24, and that much higher in 11. Only 10 of the lower ones were converged saddles that lead to the products, and those were at most 0.5 eV lower.", "As a test of the program alone, VASP made r²SCAN+rVV10 single points on the same structures for 1099 steps of smaller fragments without spin. Its barriers differed from our DFT code's by a mean 0.004 eV (0.6% of their mean size), and by at most 0.03."], "outcome": "The top is a saddle that was converged on DFT's forces, with a negative curvature along its mode. DFT relaxations from its two sides gave the structures before and after it. Those could stop at 0.05 eV/Å, so either may be a shelf and no true minimum.", "top_above_the_reactants_eV": {"r²SCAN+rVV10": 0.61, "optB88-vdW": 0.4, "RPBE": 0.5}, "reaction_energy_eV": {"rev-vdW-DF2": -0.3, "r²SCAN+rVV10": -0.36, "RPBE": -0.24, "signs": "agree"}, "rates": {"about": "By transition-state theory, at kT/h over the highest in free energy of the top and the two sides, with no tunnelling, diffusion or count of equivalent paths. Where two fragments meet, a constant is per site, and is to be multiplied by both coverages. The adsorbate's atoms vibrate harmonically on a rigid slab, with imaginary modes and those under 50 cm⁻¹ raised to that, which understates the entropy of what is loosely bound.", "°C": [200, 300, 400], "forward": {"rev-vdW-DF2_zero_point_change_to_the_top_eV": 0.0, "rev-vdW-DF2_prefactor_over_the_top_at_300_°C_per_s": "2.5e+12", "log10_rate_constant_per_s": {"rev-vdW-DF2": [7.8, 8.6, 9.2], "r²SCAN+rVV10": [5.9, 7.1, 7.9], "optB88-vdW": [8.2, 9.0, 9.5], "RPBE": [7.1, 8.0, 8.7], "range": [2.3, 1.9, 1.6], "range_without_RPBE": [2.3, 1.9, 1.6]}}, "backward": {"rev-vdW-DF2_zero_point_change_to_the_top_eV": -0.02, "rev-vdW-DF2_prefactor_over_the_top_at_300_°C_per_s": "1.1e+12", "log10_rate_constant_per_s": {"rev-vdW-DF2": [4.5, 5.8, 6.7], "r²SCAN+rVV10": [1.9, 3.7, 5.0], "optB88-vdW": [3.5, 5.0, 6.0], "RPBE": [4.4, 5.8, 6.7], "range": [2.6, 2.1, 1.7], "range_without_RPBE": [2.6, 2.1, 1.7]}}}, "in_rev-vdW-DF2": {"apart": {"Al(C2H5)2*": "Al to 4 Al and 1 Cu; C to 1 Al", "CuCl*": "Cu to 4 Al and 1 Cu; Cl to 1 Al", "Al(C2H5)2Cl*": "Al to 2 Al; Cl to 1 Al", "Cu*": "Cu to 4 Al and 2 Cu"}, "along_the_path": {"before": {"eV_against_the_top_on_the_structures_mesh": -0.45, "parting_Cu16–Cl17_Å": 2.32, "forming_Al1–Cl17_Å": 5.33, "bonded": "Al to 4 Al and 1 Cu; C to 1 Al; Cu to 4 Al and 1 Cu; Cl to 1 Al"}, "top": {"eV_against_the_top_on_the_structures_mesh": 0.0, "parting_Cu16–Cl17_Å": 3.7, "forming_Al1–Cl17_Å": 3.92, "bonded": "Al to 4 Al and 1 Cu; C to 1 Al; Cu to 4 Al and 1 Cu; Cl to 2 Al"}, "after": {"eV_against_the_top_on_the_structures_mesh": -0.41, "parting_Cu16–Cl17_Å": 4.53, "forming_Al1–Cl17_Å": 2.35, "bonded": "Al to 3 Al and 1 Cu; C to 1 Al; Cu to 4 Al and 1 Cu; Cl to 1 Al"}}, "at_the_top": {"bonds_to_the_slab_Å": {"Al1–Cu(s)": [2.51], "Al1–Al(s)": [2.63, 2.66, 3.0, 3.05], "C2–Al(s)": [2.28], "Cu16–Cu(s)": [2.39], "Cu16–Al(s)": [2.49, 2.5, 2.54, 2.58], "Cl17–Al(s)": [2.37, 2.66]}, "own_bonds_Å": {"Al1–C2": 2.16, "C2–C5": 1.53, "Al1–C9": 1.99, "C9–C12": 1.54}, "bader_charge_e": -1.57, "bader_charges_e": {"Al1": 1.67, "C2": -0.86, "C5": 0.03, "C9": -0.65, "C12": 0.03, "Cu16": -0.88, "Cl17": -0.84}, "work_function_eV": {"clean": 4.06, "with_it": 4.14}, "d_band_centre_of_the_bonded_atoms_when_clean_eV": -3.8, "largest_move_of_a_slab_atom_Å": 0.48, "wavenumbers_cm-1": "31i 48 53 64 82 98 104 118 123 137 146 160 160 173 202 211 241 264 293 390 486 575 602 869 895 932 939 974 978 1156 1163 1190 1201 1358 1362 1364 1384 1434 1438 1440 1451 2850 2865 2908 2913 2931 2951 2971 2978 2982 3018", "structure_Å": "Al1 0.00 0.00 1.60; C2 -0.99 1.72 2.44; H3 -1.88 2.30 2.12; H4 -1.49 0.91 3.01; C5 -0.14 2.58 3.39; H6 -0.75 2.97 4.22; H7 0.70 2.02 3.83; H8 0.30 3.44 2.86; C9 0.88 -0.90 3.15; H10 1.71 -1.52 2.79; H11 1.35 -0.12 3.78; C12 -0.10 -1.75 3.97; H13 -0.95 -1.15 4.36; H14 0.39 -2.21 4.84; H15 -0.53 -2.57 3.37; Cu16 6.35 -0.08 1.29; Cl17 3.37 1.86 2.31; Cu(s) 0.40 0.05 -0.88; Al(s) -1.88 -1.01 0.06; Al(s) -0.65 2.19 0.24; Al(s) 1.30 -2.20 -0.06; Al(s) 2.44 1.10 0.26; Cu(s) 6.35 0.01 -1.09; Al(s) 4.25 -0.94 0.07; Al(s) 5.22 2.01 0.40; Al(s) 7.39 -2.05 0.18; Al(s) 8.32 0.97 0.16"}}, "doubts": ["Some of these results are doubtful; see the notes after them."], "notes_on_the_results": {"doubts": ["Cu* moves distant atoms of the slab by up to 0.63 Å, so its energy may include a change of the face itself."]}, "run_times": ["a search for a fragment's poses with the learned potential PET-MAD (103 atoms): 1,157 s on 16 vCPUs (AMD EPYC).", "a search for a step's saddles with the learned potential PET-MAD (105 atoms): 3,327 s on 16 vCPUs (AMD EPYC).", "rev-vdW-DF2 search for a saddle and its ends in our DFT code, with the learned potential PET-MAD choosing the steps, 2 runs (105 atoms): 604 to 1,462 s each on 32 vCPUs (AMD EPYC, Intel Xeon).", "rev-vdW-DF2 relaxation of a slab in our DFT code (88 atoms): 45 s on 16 vCPUs (AMD EPYC).", "rev-vdW-DF2 single point on a slab in our DFT code, with a search for lower electronic states, 3 runs (88 to 105 atoms): 29 to 416 s each on 16 vCPUs (AMD EPYC).", "r²SCAN+rVV10 single point on a slab in our DFT code, with a search for lower electronic states, 2 runs (88 to 105 atoms): 112 to 213 s each on 16 vCPUs (AMD EPYC).", "optB88-vdW single point on a slab in our DFT code, with a search for lower electronic states, 2 runs (88 to 105 atoms): 32 to 90 s each on 16 vCPUs (AMD EPYC).", "RPBE single point on a slab in our DFT code, with a search for lower electronic states, 2 runs (88 to 105 atoms): 34 to 74 s each on 16 vCPUs (AMD EPYC).", "searches for saddles and their ends with a learned potential, and not DFT (105 atoms): 26 s on one shared H100.", "rev-vdW-DF2 force constants of an adsorbate by finite differences in our DFT code, 3 runs (105 atoms): 868 to 1,707 s each on 16 vCPUs (AMD EPYC)."]}